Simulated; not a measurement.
{"formula": "AgMnCl5", "space_group": "Cc", "property": "magnetic ordering temperature, exchange couplings and magnons", "method": {"name": "r²SCAN+U+rVV10 (U = 1.7 eV on Mn) fit to collinear orders' energies, with a classical Monte Carlo", "program": "The DFT code and UppASD 6.0.2", "known_error": "On oxides and fluorides with a U it was mostly too low, and came within a quarter of the measured ordering temperature for 7 of 9 in our first test but only 1 of 11 in a second, where it gave 0.1 to 2 times the measured one, and it was far too high for a ferromagnetic iodide."}, "notes": ["The Curie–Weiss temperature is much rougher than an ordering temperature, and can have the wrong sign where couplings compete.", "A coupling's neighbours are the number of such pairs that an atom of its first site has, on average.", "With a U the couplings and magnons may still be too strong. Classical spins order too low, which can hide that in the temperature.", "The remaining notes are on the crystal's structure and ground state.", "r²SCAN+U+rVV10 can choose the wrong magnetic order, or give one to a crystal that really has none."], "caution": "The crystal's structure or ground state is in some doubt; see the notes after the results.", "structure": {"cell": {"a": 9.43, "b": 7.898, "c": 9.382, "beta": 110.25}, "sites": [["Ag", "4a", 0, 0.0393, 0], ["Mn", "4a", 0.2267, 0.2484, 0.7617], ["Cl", "4a", 0.088, 0.3094, 0.9148], ["Cl", "4a", 0.1793, 0.0392, 0.2657], ["Cl", "4a", 0.2819, 0.4663, 0.263], ["Cl", "4a", 0.368, 0.1915, 0.6192], ["Cl", "4a", 0.4755, 0.2319, 0.0233]], "relaxed_in": "r²SCAN+U+rVV10 (U = 1.7 eV on Mn)", "starting_structure": "a calculated one from the Alexandria database"}, "values": {"neel_temperature_K": 70, "mean_field_temperature_K": 128, "curie_weiss_temperature_K": -120, "model_keeps_the_order": true, "magnon_bandwidth_meV": null, "mean_spins_within_spheres_μB": {"Ag": 0.4, "Mn": 3.7}, "chief_couplings": [{"pair": "Ag–Mn", "distance_Å": 3.48, "neighbours": 1, "spins": "parallel", "J_meV": -0.8}, {"pair": "Ag–Mn", "distance_Å": 3.6, "neighbours": 1, "spins": "opposed", "J_meV": -6.0}, {"pair": "Ag–Mn", "distance_Å": 3.95, "neighbours": 1, "spins": "opposed", "J_meV": -5.1}, {"pair": "Ag–Mn", "distance_Å": 4.46, "neighbours": 1, "spins": "parallel", "J_meV": -1.0}, {"pair": "Ag–Mn", "distance_Å": 6.21, "neighbours": 1, "spins": "parallel", "J_meV": -1.0}, {"pair": "Ag–Mn", "distance_Å": 6.25, "neighbours": 1, "spins": "opposed", "J_meV": -0.7}, {"pair": "Ag–Mn", "distance_Å": 6.71, "neighbours": 1, "spins": "parallel", "J_meV": -0.6}, {"pair": "Ag–Mn", "distance_Å": 6.91, "neighbours": 1, "spins": "opposed", "J_meV": -1.4}, {"pair": "Ag–Ag", "distance_Å": 4.73, "neighbours": 2, "spins": "opposed", "J_meV": -0.8}, {"pair": "Ag–Ag", "distance_Å": 6.32, "neighbours": 2, "spins": "opposed", "J_meV": -0.7}, {"pair": "Ag–Ag", "distance_Å": 7.06, "neighbours": 2, "spins": "opposed", "J_meV": -5.4}, {"pair": "Mn–Mn", "distance_Å": 5.38, "neighbours": 2, "spins": "opposed", "J_meV": -14.0}]}, "ground_state": {"method": "r²SCAN+U+rVV10", "program": "dft", "energy_above_hull_meV_per_atom": 37, "magnetic_order": "antiferromagnetic"}, "notes_on_the_results": {"notes": ["The couplings are from the energies of collinear orders, with the relaxed crystal held. 34 runs were made, in cells of up to 28 atoms, of which 4 are left out, for moments that changed their sizes or directions. The k-meshes have 30 to 63 points.", "They are fitted to E = −Σ J e·e over pairs of unit vectors, so a positive J favours parallel spins. There are 20 couplings, out to 7.1 Å, which take in those of longer bonds. Of the couplings, 8 are too small to tell from none, and taken as none. The fit misses the energies by 0.17 meV per spin, where those energies span 25 meV per spin. Divalent silver is like divalent copper, for which KCuF₃ came out over four times too warm, and it has hardly been tested here.", "All of one atom's couplings add up to: Ag +23.8, Mn +37.8 meV. In such a sum each counts as positive where it favours this order. In the model, parallel spins lie 34 meV per spin above this order, with the structure held.", "In the model this order is stable against every small turn, so no spiral, canting or other order lies lower.", "Magnons, by UppASD's linear spin-wave theory without anisotropy: their band is 134 meV wide, and long waves travel at 16 km/s in the fastest direction and 5.0 in the slowest. No run with parallel spins was kept, so the spins' sizes are those within spheres, which hold only part of an insulator's spin, and as little as half of a 4d or 5d ion's. So the bandwidth, and any speed, are too high by up to twofold, and where spins differ the Curie–Weiss temperature is off too.", "Since they are too high, the magnons' bandwidth and any speed aren't given as values.", "With the same couplings, quantum spins that all had one S would have mean-field and Curie–Weiss temperatures (S + 1)/S times as large as these classical ones. But the model's moments differ in size, and if the real spins do too, no such factor holds.", "The remaining notes are on the crystal's structure and ground state.", "The crystal's relaxation moved far from the starting structure.", "The crystal's relaxation began in space group C2/c with 14 atoms in the primitive cell, and didn't keep that symmetry.", "The crystal has moments on Ag, which has no U, and in our tests on such compounds the gap in r²SCAN+U+rVV10 was typically a third of HSE06's."]}, "run_times": {"this_property": ["r²SCAN+U+rVV10 single point, 34 runs (spin-polarised): from 10 s (14 atoms, 63 k-points) to 84 s (28 atoms, 30 k-points) on 16 vCPUs, summing to 23 min.", "UppASD, classical Heisenberg Monte Carlo temperature scan with the model's ground state and spin waves (4 spins and 24 couplings per cell, supercells of some thousands of spins): 34 s on 16 vCPUs (AMD EPYC).", "Together these used 6.3 vCPU-hours."]}}